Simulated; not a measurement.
{"step": "Ir(cyclo[C(CHCH3)CHCHCHCH])(chd)* → Ir(chd)* + cyclo[C(CHCH3)CHCHCHCH]*", "abbreviations": {"chd": "1,3-cyclohexadiene, C6H8"}, "face": "Ir(211)", "about": "Part of a network of reactions for the thermal atomic layer deposition of Ir on itself. The slab was cut from the crystal at rev-vdW-DF2's lattice (a = 3.859 Å), and is 8.5 Å thick, with its lowest 50% of atoms held. It has (111) terraces three atoms wide, between (100) steps. In rev-vdW-DF2's tests of this slab with Cl, CO and an adatom, a finer k-mesh than the energies' moved an energy of adsorption by up to 0.008 eV (0.4%), a wider cell (where the site was the same) by 0.009 eV (0.5%), and more held layers by 0.02 eV (1.2%), where the percentages are of those energies' mean size.", "method": "Plane-wave PAW DFT in our DFT code. rev-vdW-DF2 made the structures and vibrations, from starts that learned potentials proposed, and r²SCAN+rVV10, optB88-vdW and RPBE are single points on those structures. optB88-vdW is close kin to rev-vdW-DF2, so their agreement shows little, and RPBE has no dispersion, so it binds large fragments too weakly. A star marks what is adsorbed. Each fragment is alone in its cell on a clean face, where a film that grows is crowded and rough. Energies are electronic, with no zero-point energy unless they say so. The slab is Ir120, with its lowest 60 atoms held, in a cell of 1.82 nm² by 25 Å, with a dipole correction. Its k-mesh is 2×2 shifted for structures and 2×2 shifted for energies, which are extrapolated from a Gaussian smearing of 0.2 eV. Each energy had a search for lower electronic states. rev-vdW-DF2's also tested for a magnet, and the other methods have spin only where it found one. Wavenumbers are with the slab held still, so by the reduced mass the stretch of a bond to one of its atoms is too low, by up to about half where that atom is much the lighter. Reactants and products are each at their lowest found, and apart, from runs that aren't among those timed here. Atoms count as bonded within 1.22 times the sum of their covalent radii plus 0.1 Å, and hollows of different stacking aren't told apart.", "search": "The learned potential PET-MAD began 32 scans, and refined the lowest, which it also tried at 24 other places. Another learned potential climbed from 32 copies of the lowest tops. DFT tried 1 of the lowest paths, and a lower one may exist. Moves between sites and conformers are taken to be faster than the step. One calculator jumped between all these structures, which is the likely cause of any warning on its trajectory's energy.", "known_errors": ["Against 15 barriers of small molecules on Ru, Rh, Ir and NiAl, derived from measurements (three are those of functionals that match molecular beams, one of them RPBE), the mean absolute error was 0.41 eV (46% of the mean size) in rev-vdW-DF2, 0.50 (55%) in r²SCAN+rVV10, 0.35 (39%) in optB88-vdW and 0.16 (18%) in RPBE. On average rev-vdW-DF2 put the 7 from the gas 0.56 eV (77%) too low, the 5 splittings on the surface 0.29 eV (31%) too low and the 3 recombinations 0.28 eV (22%) too high. In rev-vdW-DF2, 29 differences between them of over 0.2 eV (0.87 on average) were 58% off, and 86% had the right sign. So rev-vdW-DF2 missed our pass mark (0.2 eV and 25%, with differences under 50% off and 85% right in sign). RPBE met it. Trends between faces are barely tested. No measured case had a halogen, a precursor or a large ligand, or was on Mo or a silicide.", "In all 26 whole reactions that were checked against tabulated enthalpies (of metal halides, carbonyls and RuO₄), all four methods put the way from the gaseous precursor to the film too far uphill, by a mean 1.6 to 1.9 eV a molecule (47% to 57% of the mean size). Their spread doesn't show this error, and how it's shared among the steps is unknown.", "A random 162 steps were searched again on PET-MAD alone, about three times as hard and from another seed. In rev-vdW-DF2 its top was over 0.1 eV lower (about 14% of a typical barrier) in 24, and that much higher in 11. Only 10 of the lower ones were converged saddles that lead to the products, and those were at most 0.5 eV lower.", "As a test of the program alone, VASP made r²SCAN+rVV10 single points on the same structures for 1099 steps of smaller fragments without spin. Its barriers differed from our DFT code's by a mean 0.004 eV (0.6% of their mean size), and by at most 0.03."], "outcome": "On the lowest proposed path DFT found no saddle, and its products relaxed straight back to the reactants. The path may rise further, so the barrier is a lower bound for it. The top is no stationary point: DFT relaxed it with its reacting coordinates held where PET-MAD's path was highest, and with springs on any other bond within the adsorbate that was about to part.", "top_above_the_reactants_eV": {"rev-vdW-DF2": 0.33, "r²SCAN+rVV10": 0.41, "optB88-vdW": 0.37, "RPBE": 0.31, "range": "0.10 eV, 28% of their mean size (0.08 eV without RPBE)"}, "reaction_energy_eV": {"rev-vdW-DF2": -0.59, "r²SCAN+rVV10": -0.62, "optB88-vdW": -0.57, "RPBE": -0.69, "range": "0.12 eV, 19% of their mean size (0.05 eV without RPBE)", "signs": "agree"}, "rates": {"about": "By transition-state theory, at kT/h over the highest in free energy of the top and the two sides, with no tunnelling, diffusion or count of equivalent paths. Where two fragments meet, a constant is per site, and is to be multiplied by both coverages. The adsorbate's atoms vibrate harmonically on a rigid slab, with imaginary modes and those under 50 cm⁻¹ raised to that, which understates the entropy of what is loosely bound.", "°C": [200, 300, 400], "forward": {"rev-vdW-DF2_zero_point_change_to_the_top_eV": -0.1, "rev-vdW-DF2_prefactor_over_the_top_at_300_°C_per_s": "9.4e+12", "log10_rate_constant_per_s": {"rev-vdW-DF2": [10.5, 11.0, 11.3], "r²SCAN+rVV10": [9.6, 10.2, 10.7], "optB88-vdW": [10.1, 10.6, 11.0], "RPBE": [10.7, 11.1, 11.4], "range": [1.1, 0.9, 0.7], "range_without_RPBE": [0.9, 0.8, 0.6]}}, "backward": {"rev-vdW-DF2_zero_point_change_to_the_top_eV": -0.06, "rev-vdW-DF2_prefactor_over_the_top_at_300_°C_per_s": "9.2e+12", "log10_rate_constant_per_s": {"rev-vdW-DF2": [3.8, 5.4, 6.6], "r²SCAN+rVV10": [2.6, 4.4, 5.7], "optB88-vdW": [3.6, 5.3, 6.5], "RPBE": [2.9, 4.7, 6.0], "range": [1.2, 1.0, 0.9], "range_without_RPBE": [1.2, 1.0, 0.9]}}}, "in_rev-vdW-DF2": {"apart": {"Ir(cyclo[C(CHCH3)CHCHCHCH])(chd)*": "Ir to 5 Ir; C to 1 Ir (×6); C to 2 Ir", "Ir(chd)*": "Ir to 5 Ir; C to 1 Ir (×2)", "cyclo[C(CHCH3)CHCHCHCH]*": "C to 1 Ir (×5)"}, "along_the_path": {"before": {"eV_against_the_top_on_the_structures_mesh": -0.34, "parting_Ir1–C15_Å": 2.8, "bonded": "Ir to 5 Ir; C to 1 Ir (×9)"}, "top": {"eV_against_the_top_on_the_structures_mesh": 0.0, "parting_Ir1–C15_Å": 2.38, "bonded": "Ir to 5 Ir; C to 1 Ir (×8)"}}, "at_the_top": {"bonds_to_the_slab_Å": {"Ir1–Ir(s)": [2.58, 2.65, 2.7, 2.73, 2.75], "C6–Ir(s)": [2.16], "C8–Ir(s)": [2.25], "C9–Ir(s)": [2.17], "C11–Ir(s)": [2.22], "C13–Ir(s)": [2.13], "C17–Ir(s)": [2.35], "C19–Ir(s)": [2.15], "C29–Ir(s)": [2.15]}, "own_bonds_Å": {"C2–C6": 1.52, "C6–C8": 1.48, "C8–C9": 1.45, "C9–C11": 1.48, "C11–C13": 1.52, "Ir1–C15": 2.38, "C8–C15": 1.51, "C13–C15": 1.51, "C17–C19": 1.46, "Ir1–C21": 2.15, "C19–C21": 1.49, "C21–C23": 1.53, "C23–C26": 1.54, "C17–C29": 1.44, "C26–C29": 1.51}, "bader_charge_e": -0.35, "bader_charges_e": {"Ir1": 0.15, "C2": 0.03, "C6": -0.08, "C8": -0.07, "C9": -0.11, "C11": -0.1, "C13": -0.09, "C15": -0.16, "C17": -0.09, "C19": -0.09, "C21": -0.11, "C23": 0.02, "C26": 0.05, "C29": -0.09}, "work_function_eV": {"clean": 5.53, "with_it": 4.48}, "d_band_centre_of_the_bonded_atoms_when_clean_eV": -2.05, "largest_move_of_a_slab_atom_Å": 0.13, "wavenumbers_cm-1": "85i 62 77 85 109 119 124 136 151 187 193 199 223 227 248 315 347 389 392 417 449 467 512 515 525 564 573 588 693 702 751 783 801 815 821 835 839 872 878 883 891 902 914 931 948 963 964 980 1020 1025 1031 1043 1081 1093 1129 1162 1173 1173 1197 1202 1257 1266 1275 1307 1309 1327 1342 1346 1352 1380 1387 1417 1427 1439 2747 2772 2882 2897 2907 2954 2961 2966 2970 2978 3010 3016 3021 3030 3068 3088", "structure_Å": "Ir1 0.00 0.00 0.83; C2 4.74 1.82 2.99; H3 4.81 2.92 3.04; H4 4.58 1.45 4.02; H5 5.72 1.45 2.64; C6 3.61 1.39 2.08; H7 2.65 1.86 2.35; C8 3.43 -0.07 1.89; C9 4.44 -1.10 2.10; H10 5.35 -0.95 2.67; C11 3.87 -2.44 1.84; H12 4.05 -3.25 2.57; C13 2.43 -2.19 1.41; H14 1.68 -2.93 1.71; C15 2.10 -0.74 1.68; H16 1.43 -0.59 2.57; C17 -3.08 2.34 2.11; H18 -4.15 2.19 2.29; C19 -2.24 1.15 2.20; H20 -2.72 0.29 2.68; C21 -0.77 1.25 2.40; H22 -0.47 0.74 3.34; C23 -0.17 2.65 2.27; H24 0.13 2.83 1.22; H25 0.75 2.72 2.86; C26 -1.11 3.81 2.66; H27 -1.15 3.89 3.76; H28 -0.67 4.76 2.30; C29 -2.54 3.66 2.18; H30 -3.22 4.42 2.60; Ir(s) -0.25 1.30 -1.39; Ir(s) 0.29 -1.44 -1.43; Ir(s) 2.14 0.39 -0.68; Ir(s) -2.50 0.80 0.09; Ir(s) -1.88 -1.84 0.04; Ir(s) 4.00 2.15 0.09; Ir(s) 4.62 -0.50 0.02; Ir(s) 5.05 -3.20 0.12; Ir(s) 2.71 -2.31 -0.70; Ir(s) -3.05 3.53 0.09"}}, "notes": ["Whatever has over nine atoms other than H is in a wider cell than the rest. Each energy is taken against its own cell's clean slab."], "doubts": ["Some of these results are doubtful; see the notes after them."], "notes_on_the_results": {"doubts": ["Ir(cyclo[C(CHCH3)CHCHCHCH])(chd)* has a ring that lies on the slab, and holds its Ir by only one carbon, so it's well on the way to splitting."]}, "run_times": ["a search for a fragment's poses with the learned potential PET-MAD (150 atoms): 2,512 s on 16 vCPUs (Intel Xeon).", "a search for a step's saddles with the learned potential PET-MAD (150 atoms): 2,061 s on 16 vCPUs (AMD EPYC).", "rev-vdW-DF2 search for a saddle and its ends in our DFT code, with the learned potential PET-MAD choosing the steps (150 atoms): 2,744 s on 16 vCPUs (Intel Xeon).", "rev-vdW-DF2 relaxation of a slab in our DFT code (120 atoms): 117 s on 16 vCPUs (AMD EPYC).", "rev-vdW-DF2 single point on a slab in our DFT code, with a search for lower electronic states, 3 runs (120 to 150 atoms): 74 to 962 s each on 16 vCPUs (AMD EPYC).", "r²SCAN+rVV10 single point on a slab in our DFT code, with a search for lower electronic states, 2 runs (120 to 150 atoms): 252 to 294 s each on 16 vCPUs (AMD EPYC).", "optB88-vdW single point on a slab in our DFT code, with a search for lower electronic states, 2 runs (120 to 150 atoms): 106 to 189 s each on 16 vCPUs (AMD EPYC, Intel Xeon).", "RPBE single point on a slab in our DFT code, with a search for lower electronic states, 2 runs (120 to 150 atoms): 81 to 166 s each on 16 vCPUs (AMD EPYC, Intel Xeon).", "searches for saddles and their ends with a learned potential, and not DFT (150 atoms): 64 s on one shared H100.", "rev-vdW-DF2 force constants of an adsorbate by finite differences in our DFT code, 5 runs (150 atoms): 1,512 to 2,512 s each on 16 vCPUs (AMD EPYC, Intel Xeon)."]}